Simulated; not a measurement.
{"formula": "La2YAg3", "space_group": "P4/mmm", "property": "optical response and colour of a metal", "method": {"name": "r²SCAN", "program": "dft", "known_error": "In our tests on 21 metals, its reflectance near 633 nm missed the measured one by 4 percentage points in the median, but by 19 to 28 in copper, TiN and AuAl₂, and in an earlier test by 38 in VN."}, "notes": ["The spectrum is that of independent particles, without local fields or spin–orbit coupling. The free electrons' damping isn't calculated, but taken as 0.1 eV. The transitions between bands are smeared by 0.1 eV, and their lifetimes, which would smooth peaks and dips, are left out.", "A reflectance is a flat surface's at normal incidence, and the colour is that of its mirror reflection in daylight. They and ε are means over polarisations. The film is free-standing and has that mean ε, and the sunlight is AM1.5G. The sphere is far smaller than the wavelength, and a value for a range is a mean over photon energy. The dip is the lowest clear local minimum from 390 to 750 nm, and its place is only rough.", "r²SCAN puts the filled d bands of Ag too high, so any transitions from them begin too low, in a true metal by some tenths of an eV. r²SCAN misplaces the f levels of La, so the transitions from or to them are unreliable.", "The lowest plasmon is taken as the first energy at which ε₁ rises through zero with an ε₂ under 2, or under 5 if that zero is sharp. The strongest peak of energy loss can lie far higher. Over 8 eV ε₁ often grazes zero, so the plasmon can be many eV wide, and another zero could have counted. Its energy hasn't been tested against measurement."], "values": {"unscreened_plasma_energy_of_free_electrons_eV": 4.56, "least_unscreened_plasma_energy_over_polarisations_eV": 3.85, "polarisation_of_plasmon_and_onset": "across c", "lowest_plasmon_eV": 11.02, "interband_onset_eV": null, "reflectance_percent": {"450 nm": 45, "550 nm": 41, "633 nm": 54, "650 nm": 56}, "permittivity_at_633_nm": {"ε1": -4.5, "ε2": 9.4}, "dip_in_reflectance": {"wavelength_nm": 550, "reflectance_percent": 41}, "interband_ε2": {"0.5 eV": 49, "0.75 eV": 36, "1 eV": 29, "1.25 eV": 17, "1.5 eV": 13, "2 eV": 8.8, "3 eV": 7.2, "5 eV": 5.5}, "plasmonic_quality_−ε1/ε2_at_633_nm": 0.47, "colour_CIELAB": {"L*": 73, "a*": 4, "b*": -1, "C*": 4}, "sunlight_absorbed_by_an_opaque_piece_percent": 40, "daylight_through_a_10_nm_film_percent": 40, "width_of_hyperbolic_range_eV": 0.0, "absorption_of_a_small_sphere_in_water_um2_per_um3": {"400 to 700 nm": 28, "700 to 1350 nm": 7.3}, "mean_interband_ε2_from_800_to_2500_nm": 27}, "structure": {"cell": {"a": 3.739, "c": 11.324}, "sites": [["La", "2g", 0, 0, 0.3274], ["Y", "1a", 0, 0, 0], ["Ag", "1d", 0.5, 0.5, 0.5], ["Ag", "2h", 0.5, 0.5, 0.1466]], "relaxed_in": "r²SCAN", "starting_structure": "a calculated one from the Alexandria database"}, "ground_state": {"method": "r²SCAN", "program": "dft", "energy_above_hull_meV_per_atom": 9, "magnetic_order": "none"}, "notes_on_the_results": {"notes": ["The free electrons' plasma energy is 4.56 eV (4.9 across c and 3.9 along c). The plasmon is given for light polarised across c, where the crystal conducts best. That polarisation's ε₁ first rises through zero at 3.80 eV, but with an ε₂ of 5.7 that is too damped to count as a plasmon. The lowest zero that is sharp, or has little loss, is the plasmon at 11.02 eV.", "Up to 8 eV, the mean ε₂ of the transitions between bands has local peaks of 12 at 2.4 eV and 6.6 at 5.4 eV. For light polarised across c, the ε₂ of the transitions between bands is already over 1 at 0.3 eV, the lowest energy that is looked at, so no onset is given. A clear window, in which it stays under 1 just above the plasmon, is looked for only where the plasmon lies under 5 eV.", "Between 0.5 and 5 eV, a small sphere of it in water absorbs with its most prominent peak at 4.43 eV, where its cross-section for each volume is 67 μm² per μm³ and ε is −0.66 + 5.5i for the polarisation that absorbs most. The sphere's plasmon needs ε₁ near −3.5 and a small ε₂.", "From 2.21 eV to 2.46 eV, ε₁ is negative for one polarisation and positive for another, and that is the widest of several such stretches. But to count as hyperbolic it has to be larger in size than ε₂ in both, and no such range is 0.05 eV wide. Within that stretch it comes nearest at 2.38 eV, where ε is −1.8 + 13i across c and 1.5 + 11i along c."]}, "run_times": {"this_property": ["r²SCAN single point with independent-particle optics (6 atoms, 384 k-points, 192-point k-mesh for the optics, 120 bands, k·p interpolation between the k-points): 70 s on 4 vCPUs (AMD EPYC)."]}}